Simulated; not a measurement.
{"defect": "a vacancy of N", "place": "in the electrode's outer plane at interface 1", "stack": "amorphous HfO₂ between TiN(001) electrodes", "series": ["The electrode's outermost N site at interface 1, in a stack of amorphous HfO₂ between TiN(001) electrodes, by what takes it", "A vacancy of N, in a stack of amorphous HfO₂ between TiN(001) electrodes, by its depth"], "model": "The clean cell has 289 atoms and an area of 116 Å², with sides of 10.8 and 10.8 Å. It repeats the electrode and the oxide with no vacuum, so it's a shorted capacitor with two interfaces, whose outer planes of metal are 18.8 Å apart. The electrode is 5 atomic planes of rock-salt TiN(001). It has r²SCAN's lattice. The oxide has its exact formula, with no further oxygen for the electrode. So thin a glass lies partly in layers along the electrodes. The learned potential PET-MAD melted the oxide and cooled it over 19 ps to its bulk's density, with springs that kept the electrode whole and the layers from mixing. r²SCAN took the lowest of 3 such stacks, tried 14 local disturbances on it (none of the last round lowered it by over 0.06 eV), and relaxed its atoms and period. It is one model, and a real interface has many structures. A barrier comes from a straight line through the oxide's inner potentials, extended towards the metal, though in a glass they can bend. ", "method": "Plane-wave PAW DFT, with waves that fade out about a cutoff of 510 eV and end at 561, a shifted 2×2×1 k-mesh and 0.2 eV of Gaussian smearing, extrapolated to none. The meta-GGA r²SCAN relaxed all the atoms. The screened hybrid HSE06, the meta-GGA LAK and the GGA PBEsol are single points on its structures. Each functional's last run had a search for lower electronic states, and a free spin unless a note says otherwise. A hybrid gives the oxide the widest gap of these, and is the least suited to the metal. The learned potential PET-MAD relaxed 16 starts at this site. r²SCAN relaxed 2 of the resulting forms. Before r²SCAN's lowest form was chosen, another learned potential relaxed 64 distortions of the best so far, which gave no new form to try. The lattice is the clean stack's. Every formation energy includes r²SCAN's step to a 4×4×1 mesh, which is +0.02 eV. The oxide's band edges are its bulk's in the same functional, lined up by the potential at its inner atoms. A glass's lie in the tails of its bands. The cell is neutral, so any charge on the defect comes from the electrodes, whose Fermi level sets it. Every value is for this cell's 8.6 × 10¹³ defects per cm², with no correction to a lone defect. Inside the oxide that density favours smaller charges, lowers a positive defect's levels and raises a negative one's. No value has vibrations or temperature.", "known_errors": "Against 10 measured barriers for electrons, in stacks with stoichiometric interfaces, HSE06 was 1.34 eV off on average (42% of their size), mostly too low. That failed our check, as it did no better between like cases than predicting no change. Against 8 measured barriers for electrons, in stacks with oxidised interfaces, HSE06 was 0.80 eV off on average (25% of their size), mostly too low. That failed our check, as it did no better between like cases than predicting no change. A defect's shift of the barrier had the measured sign in 9 of 9 cases in HSE06, as a median over sites, though 7 of those medians were under 0.1 eV. No formation energy or size of a shift was checked. Where this model's barriers differ from a real gate's, a defect inside the oxide can take another charge there, and its energy differs by about its charge times that. In r²SCAN, doubling the cell's area (at one k-point) lowered the formation energies of charged defects inside the oxide by 0.07 to 0.21 eV in HfO₂ (four cases, averaging 3.5% of their mean size) and by 0.4 to 0.5 eV in SiO₂ (three, 23%). It moved two in amorphous Al₂O₃ by −0.1 and +0.7 eV, the second of which had rebuilt the small cell's glass, and two at an interface by up to 0.06 eV. A harder search, from other random starts, agreed within 0.02 eV in 22 of 23 sampled cases, and lowered one O vacancy in a glass by 1.4 eV (23%). Both used only PET-MAD. Further starts from another learned potential lowered 5 of 50 cases by over 0.1 eV, by a median of 0.4 eV (19%) and up to 4.8, and the method says whether this case had those. No search annealed, so a lower form can still be missed, above all in a glass.", "conventions": "A formation energy exchanges atoms with N₂ molecules. Edges and peaks count from the Fermi level, and the near atoms' places from the defect, with z rising through the oxide from interface 1 to 2. The barrier runs from the Fermi level to the oxide's conduction edge. The bands' shift fades towards a far electrode because the two are shorted. The barrier's shift follows that of the bands back to the nearer interface, and a positive one raises the electrode's effective work function.", "the_site_in_the_clean_stack_in_r²SCAN": [{"atom": "N113", "bonds_angstrom": ["Ti 2.05", "Ti 2.10", "Ti 2.10", "Ti 2.13", "Ti 2.15"], "bader_charge": -1.71}], "formation_energy_eV": {"HSE06": 2.46, "LAK": 2.84, "r²SCAN": 2.85, "PBEsol": 2.56}, "electron_barrier_of_the_clean_interface_eV": {"HSE06": 1.32, "LAK": 1.04, "r²SCAN": 1.04, "PBEsol": 0.93}, "shift_of_that_barrier_eV": {"HSE06": -0.06, "LAK": -0.05, "r²SCAN": -0.05, "PBEsol": -0.05}, "agreement_of_the_functionals": {"formation_energy": "the same sign in all, with a spread of 0.39 eV, or 15% of its mean size", "shift_of_the_barrier": "the same sign in all, with a spread of 0.01 eV"}, "relaxed_structure": {"r²SCAN": {"bonds_angstrom": {"Ti95": {"N61": 2.08, "N84": 2.12, "N90": 2.12, "N91": 2.12, "N83": 2.12}, "Ti125": {"N122": 1.99, "N91": 2.07, "N114": 2.08, "N121": 2.15, "O144": 2.16}, "Ti117": {"N106": 1.98, "O150": 2.03, "N83": 2.06, "N112": 2.06, "N107": 2.15}, "Ti124": {"N120": 2.0, "N90": 2.06, "N112": 2.06, "N121": 2.12, "O289": 2.16}, "Ti118": {"N108": 1.97, "O193": 2.03, "N84": 2.06, "N107": 2.11, "N114": 2.13}}, "distances_across_the_vacancy_angstrom": {"Ti117–Ti124": {"now": 3.17, "clean": 2.94}, "Ti95–Ti117": {"now": 3.08, "clean": 2.95}, "Ti95–Ti125": {"now": 3.09, "clean": 2.95}, "Ti125–Ti118": {"now": 3.19, "clean": 2.96}, "Ti95–Ti118": {"now": 3.07, "clean": 2.96}, "Ti95–Ti124": {"now": 3.11, "clean": 2.98}}, "largest_move_of_a_host_atom_angstrom": {"within 5 Å": 0.17, "beyond": 0.03}, "near_atoms_angstrom": {"Ti95": [0.0, 0.01, -2.06], "Ti125": [-2.24, -0.36, 0.04], "Ti117": [2.24, 0.39, 0.02], "Ti124": [0.45, -2.23, 0.05], "Ti118": [-0.43, 2.26, -0.01], "O150": [2.04, 0.41, 2.04], "N90": [0.42, -2.06, -2.01], "N91": [-2.08, -0.4, -2.03], "O193": [-0.39, 2.1, 2.01], "N83": [2.08, 0.42, -2.03], "N121": [-1.65, -2.42, 0.18], "N112": [2.43, -1.65, 0.18], "N84": [-0.41, 2.09, -2.06], "N107": [1.67, 2.46, 0.11], "N114": [-2.47, 1.7, 0.16], "O144": [-2.05, -0.28, 2.18], "O289": [0.41, -2.36, 2.21], "N61": [0.0, 0.02, -4.14], "N106": [4.17, 0.84, 0.06], "N122": [-4.18, -0.8, 0.08], "N108": [-0.82, 4.18, 0.03], "N120": [0.85, -4.18, 0.19]}}}, "electrons": {"HSE06": {"oxide_edges_nearest_the_defect_in_the_clean_stack_eV": {"valence": -4.24, "conduction": 1.32}, "bader_charges": {"Ti95": 1.43, "Ti125": 1.69, "Ti117": 1.79, "Ti124": 1.72, "Ti118": 1.75}, "their_changes_from_the_clean_stack": {"Ti95": -0.46, "Ti125": -0.18, "Ti117": -0.18, "Ti124": -0.19, "Ti118": -0.17}, "spin_on_the_near_atoms_muB": 0.0, "shift_of_the_oxide's_bands_eV_by_distance_from_that_interface": {"4 Å": -0.05, "7 Å": -0.04, "9 Å": -0.04, "12 Å": -0.03, "14 Å": -0.02}}, "LAK": {"oxide_edges_nearest_the_defect_in_the_clean_stack_eV": {"valence": -3.55, "conduction": 1.04}, "bader_charges": {"Ti95": 1.37, "Ti125": 1.73, "Ti117": 1.81, "Ti124": 1.75, "Ti118": 1.78}, "their_changes_from_the_clean_stack": {"Ti95": -0.53, "Ti125": -0.17, "Ti117": -0.17, "Ti124": -0.17, "Ti118": -0.16}, "spin_on_the_near_atoms_muB": 0.0, "shift_of_the_oxide's_bands_eV_by_distance_from_that_interface": {"4 Å": -0.04, "7 Å": -0.04, "9 Å": -0.03, "12 Å": -0.03, "14 Å": -0.02}}, "r²SCAN": {"oxide_edges_nearest_the_defect_in_the_clean_stack_eV": {"valence": -3.4, "conduction": 1.04}, "bader_charges": {"Ti95": 1.39, "Ti125": 1.66, "Ti117": 1.74, "Ti124": 1.68, "Ti118": 1.71}, "their_changes_from_the_clean_stack": {"Ti95": -0.45, "Ti125": -0.18, "Ti117": -0.17, "Ti124": -0.18, "Ti118": -0.16}, "spin_on_the_near_atoms_muB": 0.0, "shift_of_the_oxide's_bands_eV_by_distance_from_that_interface": {"4 Å": -0.04, "7 Å": -0.04, "9 Å": -0.03, "12 Å": -0.03, "14 Å": -0.02}}, "PBEsol": {"oxide_edges_nearest_the_defect_in_the_clean_stack_eV": {"valence": -2.97, "conduction": 0.93}, "bader_charges": {"Ti95": 1.36, "Ti125": 1.56, "Ti117": 1.64, "Ti124": 1.59, "Ti118": 1.61}, "their_changes_from_the_clean_stack": {"Ti95": -0.37, "Ti125": -0.17, "Ti117": -0.17, "Ti124": -0.18, "Ti118": -0.16}, "spin_on_the_near_atoms_muB": 0.0, "shift_of_the_oxide's_bands_eV_by_distance_from_that_interface": {"4 Å": -0.04, "7 Å": -0.03, "9 Å": -0.03, "12 Å": -0.02, "14 Å": -0.02}}}, "run_times": ["search of the defect's forms with the learned potential PET-MAD (288 atoms): 206 s on 16 vCPUs (AMD EPYC).", "relaxation with r²SCAN, 3 runs (288 to 289 atoms): 139 to 378 s each on 16 vCPUs (AMD EPYC).", "single point with r²SCAN, 4 runs (288 to 289 atoms): 295 to 740 s each on 32 vCPUs (AMD EPYC).", "relaxations with a learned potential, and not DFT (288 atoms): 9 s on one shared H100.", "single point with HSE06, 2 runs (288 to 289 atoms): 267 to 304 s each on one H200.", "single point with LAK, 2 runs (288 to 289 atoms): 721 to 760 s each on 32 vCPUs (AMD EPYC).", "single point with PBEsol, 2 runs (288 to 289 atoms): 436 to 448 s each on 32 vCPUs (AMD EPYC)."]}